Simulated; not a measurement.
{"formula": "MgCdO2", "space_group": "R3m", "property": "infrared spectrum", "method": {"name": "r²SCAN, from the harmonic vibrations at Γ and the Born charges", "program": "dft", "known_error": "In our tests of r²SCAN on 200 measured infrared and Raman lines of 41 crystals, half of the frequencies were within 1.6% and nine in ten within 7%, soft ones worst, but no intensity was compared with a measurement."}, "notes": ["By symmetry, the optical modes are 3A1 + 3E, seen in both Raman and infrared spectra.", "Only a few kinds of bond are examined in naming a mode's motion, so it may also stretch others.", "The lines are at their harmonic, transverse frequencies. Stability away from Γ wasn't calculated. Intensities are areas, averaged over directions and for a mole of the formula as it's written. A relative one has the largest as 100. Brackets give the direction of the field that is absorbed. Only the main shares of the kinetic energy are given.", "The remaining notes are on the crystal's structure and ground state.", "The gap of an oxide of Zn, Cd, In or tetravalent Sn in r²SCAN is often half the real one."], "caution": "The crystal's structure or ground state is in some doubt; see the notes after the results.", "structure": {"cell": {"a": 3.37, "c": 17.02}, "sites": [["Mg", "3a", 0, 0, 0], ["Cd", "3a", 0, 0, 0.4965], ["O", "3a", 0, 0, 0.3676], ["O", "3a", 0, 0, 0.8858]], "relaxed_in": "r²SCAN", "starting_structure": "a calculated one from the Alexandria database"}, "values": {"infrared_active_lines": 6, "strongest_line_cm-1": 378, "its_intensity_km_per_mol": 822, "total_intensity_km_per_mol": 2066, "highest_polar_longitudinal_frequency_cm-1": 651, "lines": [{"frequency_cm-1": 88, "symmetry": "E (⊥ c)", "relative_intensity": 0, "raman_active": true, "kinetic_energy": "Mg 46%, O 31%, Cd 23%"}, {"frequency_cm-1": 303, "symmetry": "A1 (∥ c)", "relative_intensity": 8, "raman_active": true, "kinetic_energy": "Mg 35%, Cd 33%, O 31%"}, {"frequency_cm-1": 378, "symmetry": "E (⊥ c)", "relative_intensity": 100, "raman_active": true, "kinetic_energy": "O 89%"}, {"frequency_cm-1": 439, "symmetry": "E (⊥ c)", "relative_intensity": 63, "raman_active": true, "kinetic_energy": "O 61%, Mg 38%", "motion": "stretches Mg–O"}, {"frequency_cm-1": 468, "symmetry": "A1 (∥ c)", "relative_intensity": 56, "raman_active": true, "kinetic_energy": "O 67%, Mg 32%"}, {"frequency_cm-1": 567, "symmetry": "A1 (∥ c)", "relative_intensity": 24, "raman_active": true, "kinetic_energy": "O 82%, Mg 18%", "motion": "stretches Mg–O"}]}, "ground_state": {"method": "r²SCAN", "program": "dft", "energy_above_hull_meV_per_atom": 153, "magnetic_order": "none"}, "notes_on_the_results": {"notes": ["The Born charges, as means over directions and each element's atoms, are 1.93 for Mg, 2.10 for Cd and −2.02 for O.", "The remaining notes are on the crystal's structure and ground state.", "Another structure of this formula, one from OQMD in space group R-3m, lies 95 meV per atom below the crystal."]}, "run_times": {"this_property": ["r²SCAN DFPT Γ-point phonons, permittivity and Born charges with their ground state (4 atoms, 500 k-points, further k-points of its own for the field's response): 18 s on 16 vCPUs (Intel Xeon)."]}}